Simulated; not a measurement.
{"formula": "Ca2Ge", "space_group": "Fm-3m", "property": "point defect", "of": {"defect": "As on Ge's site"}, "method": {"name": "r²SCAN supercell at one k-point, searched from several starting structures in PBEsol, corrected for its size, and set against HSE06's band edges", "program": "VASP 6.6.1, with our DFT code for the band edges and the permittivity, and pydefect 0.10.1 for the correction"}, "notes": ["Charges from +1 to −1 were calculated, in a supercell of 48 atoms whose images lie 12.4 Å apart. There, at one mean-value k-point, away from Γ, VASP relaxed nine defect structures with PBEsol, and then, with r²SCAN, the best at each charge that the defect held. A relaxation stops, often at its first step in the second functional, once it is predicted to gain under 4 meV more in the first or 8 meV in the second, and that gain is counted. One that runs out of steps may have up to 50 meV left. The size correction (after Kumagai and Oba) uses a static permittivity of 15.9.", "Only the nearest neighbours are listed, so longer bonds may be left out."], "caution": "Some of these results are doubtful; see the notes after them.", "structure": {"cell": {"a": 7.172}, "sites": [["Ca", "8c", 0.25, 0.25, 0.25], ["Ge", "4a", 0, 0, 0]], "relaxed_in": "r²SCAN", "starting_structure": "a calculated one from the Materials Project"}, "values": {"host_band_gap_eV": 1.03, "stable_charges": [1, 0], "transition_levels": [{"charges": "+1/0", "above_valence_band_eV": 1.01, "below_conduction_band_eV": 0.02, "kind": "shallow donor"}], "formation_energy_with_fermi_level_at_valence_band_top_eV": {"+1": -1.02, "0": -0.02}, "formation_energy_with_fermi_level_in_mid_gap_eV": -0.51, "growth_for_these_energies": {"favours_the_defect": "most", "chemical_potentials_from_elements_at_0_K_eV": {"As": -3.5, "Ge": -2.17}, "in_equilibrium_with": ["elemental Ca", "solid Ca₅As₃ from the Materials Project"]}}, "ground_state": {"method": "r²SCAN", "program": "our DFT code", "energy_above_hull_meV_per_atom": 0, "magnetic_order": "none"}, "notes_on_the_results": {"notes": ["Aligned by the mean electrostatic potential, HSE06's valence-band top lies 0.20 eV below r²SCAN's, and its conduction-band bottom 0.02 eV above r²SCAN's, whose gap is 0.81 eV with the supercell's settings. Unless it is said below, a deep level stays put while those edges move, so its depth changes by that edge's shift.", "The level (+1/0) is shallow: no deeper state of its electron was found by a search that began in PBEsol, and a hydrogen-like model with a calculated band mass of 0.45 free-electron masses binds it by roughly 0.024 eV.", "At a charge of +1, it has 8 Ca at 3.14 Å, where Ge had 8 Ca at 3.11 Å.", "At a charge of −1 the extra electrons spread widely from each of the search's usual starting structures that settled in PBEsol, whose conduction band lies too low. So three distorted starting structures were relaxed again at a k-point where that band lies 0.34 eV higher. None gave a settled structure with those electrons localised in the gap. A DX centre isn't ruled out.", "With the Fermi level less than 1.02 eV above the valence-band top its energy is below zero, so it would form until it had pushed the Fermi level back. When neutral it costs about nothing, so it mixes freely with the host.", "The remaining notes are on the crystal's structure and ground state.", "At its size, the gap in r²SCAN is typically 20 to 40% too narrow, by our tests, and can be under half the real one."], "on_the_method": {"known_error": "Twenty donors' levels were 0.15 eV from measured ones on average, but the seven deeper than 0.1 eV were 0.4 off and the worst 1.4; formation energies were 0.5 eV off for Schottky and Frenkel pairs, nearly all in halides, and a like calculation of neutral oxygen vacancies was 0.8 eV off."}}, "run_times": {"this_property": ["Our DFT code, r²SCAN single point (3 atoms, 5×5×5 k-mesh): 4 s on 4 vCPUs (Intel Xeon).", "Our DFT code, HSE06 single point with band energies (3 atoms, 6×6×6 k-mesh, bands at 2 k-points): 12 s on 16 vCPUs (Intel Xeon).", "Our DFT code, r²SCAN single point with band energies (3 atoms, 6×6×6 k-mesh, bands at 4 k-points): 5 s on 4 vCPUs (Intel Xeon).", "Our DFT code, r²SCAN DFPT Γ-point phonons, permittivity and Born charges with their ground state (3 atoms, 6×6×6 k-mesh, further k-points of its own for the field's response): 25 s on 4 vCPUs (Intel Xeon).", "pydefect, finite-size charge corrections, 8 runs: 2 s each on 4 vCPUs, summing to 16 s.", "Its runs, timed or not, include those on the perfect crystal, and any on an element, but not those behind its hull of competing phases."]}}